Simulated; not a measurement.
{"formula": "CaAuZn2Ga", "space_group": "Imm2", "property": "electric field gradients and quadrupole couplings", "method": {"name": "r²SCAN", "program": "dft", "known_error": "These runs use's own PAW data, which differ from the ground state's."}, "notes": ["The gradients are for atoms at rest. Vzz is the tensor's principal value of largest size. A coupling is the size of eQVzz/h, for the isotope's tabulated quadrupole moment Q (Stone, IAEA, INDC(NDS)-0833, 2021). A site's number counts its element's sites in the structure's order.", "Spin–orbit coupling is left out, which can move the gradients at and beside Au. In our tests it moved some heavy elements' by next to nothing, and Bi's in Bi₂Se₃ by over half."], "caution": "Some of these results are doubtful; see the notes after them.", "values": {"sites": {"Ca": {"Vzz_1e21_V_per_m2": 1.91, "asymmetry": 0.06, "isotope": "43Ca", "quadrupole_coupling_size_MHz": 1.89, "highest_NQR_line_MHz": 0.405}, "Au": {"Vzz_1e21_V_per_m2": -10.5, "asymmetry": 0.71, "Vzz_axis": "along c (towards a neighbouring Zn)", "isotope": "197Au", "quadrupole_coupling_size_MHz": 139, "highest_NQR_line_MHz": 75.3}, "Zn1": {"Vzz_1e21_V_per_m2": -2.37, "asymmetry": 0.59, "isotope": "67Zn", "quadrupole_coupling_size_MHz": 7.0, "highest_NQR_line_MHz": 1.98}, "Zn2": {"Vzz_1e21_V_per_m2": -0.83, "asymmetry": 0.76, "isotope": "67Zn", "quadrupole_coupling_size_MHz": 2.44, "highest_NQR_line_MHz": 0.673}, "Ga": {"Vzz_1e21_V_per_m2": -2.36, "asymmetry": 0.76, "isotope": "69Ga", "quadrupole_coupling_size_MHz": 9.77, "highest_NQR_line_MHz": 5.34}}}, "structure": {"cell": {"a": 4.164, "b": 4.165, "c": 11.176}, "sites": [["Ca", "2a", 0, 0, 0], ["Au", "2a", 0, 0, 0.3901], ["Zn", "2a", 0, 0, 0.6169], ["Zn", "2b", 0, 0.5, 0.2459], ["Ga", "2b", 0, 0.5, 0.7474]], "relaxed_in": "r²SCAN", "starting_structure": "a calculated one from the Alexandria database"}, "ground_state": {"method": "r²SCAN", "program": "dft", "energy_above_hull_meV_per_atom": 49, "magnetic_order": "none"}, "notes_on_the_results": {"notes": ["By Löwdin's projections in the DFT code, Au's d orbitals hold 9.68 electrons, and dxy + dx²−y² − (dxz + dyz)/2 − dz² is 0.00, with z along the axis of Vzz. These counts move charge from anions to cations, so they compare only between sites with like neighbours, and to about 0.03 electron. A positive imbalance makes Vzz more positive, but uneven p orbitals, which aren't counted, often outweigh it.", "The gradient at Au is less sure than the known error says. Those of linear gold(I) were 11 to 38% too small, and those of square-planar gold(III) up to 1.9 mm/s off, most of all where the measured one is near zero.", "At Ca, Zn1, Zn2 and Ga, a coarser mesh of k-points may change the gradient by up to a quarter, or by 0.04 × 10²¹ V/m² where it is small."]}, "run_times": {"this_property": ["r²SCAN single point with electric field gradients (5 atoms, 4,000 k-points): 2.1 min on 4 vCPUs (Intel Xeon).", "r²SCAN single point with electric field gradients on a coarser k-mesh as a check (5 atoms, 1,944 k-points): 48 s on 4 vCPUs (Intel Xeon).", "r²SCAN single point (5 atoms, 864 k-points): 24 s on 4 vCPUs (AMD EPYC).", "Together these used 13 vCPU-minutes."]}}